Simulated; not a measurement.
{"formula": "SrRuO3", "space_group": "Cm", "property": "quasiparticle band gap", "method": {"name": "G₀W₀ from HSE06, without phonons or spin–orbit coupling", "program": "VASP 6.6.1", "known_error": "We have no test on such magnets, and in our tests on 15 magnetic insulators of 3d metals, G₀W₀ from HSE06 was within 0.45 eV of the measured gap, mostly an optical one, in five of divalent manganese, and 0.8 to 1.8 eV too wide in the others, but in one more, which r²SCAN leaves nearly without a gap, it was 1.1 eV too narrow."}, "notes": ["Whether the gap is direct is judged in the zone of the magnetic cell, which is twice as large as the crystal's primitive cell and folds its bands.", "Spin–orbit coupling on Ru could move the gap by tenths of an eV or more, either way.", "VASP gives the quasiparticle levels, in the ground state's magnetic order, and our own scripts extrapolate them in k-points and basis and interpolate them between k-points.", "The remaining notes are on the crystal's structure and ground state.", "r²SCAN can choose the wrong magnetic order, or give one to a crystal that really has none."], "caution": "Some of these results are doubtful; see the notes after them.", "values": {"band_gap_eV": 1.13, "gap_type": "indirect, but nearly direct", "least_direct_gap_eV": 1.26, "numerical_error_eV": 0.17, "band_gap_with_spin_orbit_eV": null, "band_gap_in_HSE06_eV": 1.16, "quasiparticle_weight_at_valence_top": 0.72, "quasiparticle_weight_at_conduction_bottom": 0.71}, "measured": ["Measured on SrRuO3 (phase not stated): band gap 0 eV (metallic, no gap)."], "structure": {"cell": {"a": 9.698, "b": 5.607, "c": 7.668, "beta": 113.41}, "sites": [["Sr", "2a", 0, 0, 0], ["Sr", "2a", 0.1979, 0, 0.6389], ["Sr", "2a", 0.42, 0, 0.2804], ["Ru", "2a", 0.5797, 0, 0.7977], ["Ru", "2a", 0.7222, 0, 0.1471], ["Ru", "2a", 0.8164, 0, 0.4994], ["O", "2a", 0.5025, 0, 0.004], ["O", "2a", 0.6497, 0, 0.5942], ["O", "2a", 0.9411, 0, 0.3426], ["O", "4b", 0.1999, 0.2475, 0.3148], ["O", "4b", 0.2358, 0.2629, 0.9587], ["O", "4b", 0.4316, 0.2573, 0.6811]], "relaxed_in": "r²SCAN", "starting_structure": "a calculated one from the Open Quantum Materials Database"}, "ground_state": {"method": "r²SCAN", "program": "our DFT code", "energy_above_hull_meV_per_atom": 51, "band_gap_eV": 0.12, "magnetic_order": "antiferromagnetic"}, "notes_on_the_results": {"notes": ["By their charge within the atoms' spheres, the states at the top are 55% Ru d and 30% O p, and those at the bottom 61% Ru d and 23% O p. In these runs HSE06's own gap is 1.16 eV. The electrons' permittivity ε∞, in the RPA on HSE06's orbitals, is 5.8 on the finest mesh. The quasiparticles' weights Z are 0.72 at the top and 0.71 at the bottom.", "Convergence: meshes of 2 and 8 k-points, with the screening and the empty bands cut off at 100 eV, put the two edge states 1.05 eV apart. Extrapolating the mesh changes that by −0.01 eV, and extrapolating the basis by +0.08 eV. These steps are numerical, and only their sum is G₀W₀'s gap. The basis's effect was found by G₀W₀ from r²SCAN+U on a coarse mesh, in the chemical cell with parallel spins, with cutoffs of up to 400 eV, and carried to these states by a fit on their orbitals. The gap's numerical error is about ±0.17 eV, mostly from the basis.", "With spin–orbit coupling and the spins along c, the gap is 1.10 eV. The shifts are those of like states in self-consistent r²SCAN+U, at the edges' k-points and others near them in energy. That run has a U of 4 eV, starts from the collinear filling of the d orbitals, and tries no other. These values with the coupling are unsure, since on Ru the coupling may be strong enough to reorder a shell or to bring another level to the gap, which such shifts would miss.", "HSE06 can hold up moments and open a false gap in a compound of a 4d or 5d metal that is really a metal, as many ruthenates and molybdates are.", "The remaining notes are on the crystal's structure and ground state.", "The crystal's relaxation began in space group R-3m with 15 atoms in the primitive cell, and didn't keep that symmetry.", "The crystal lies 51 meV per atom above another structure of this formula, one from the Materials Project in space group Pnma.", "Against the structure on which the magnetic orders were first compared, the lowest one's relaxation strains the crystal by up to 2.0% and shifts atoms by up to 0.52 Å.", "The ground state leaves out spin–orbit coupling, which is strong on Ru, and can change or remove the moments, and with them the order and any gap."]}, "run_times": {"this_property": ["Our DFT code, HSE06 single point with band energies (30 atoms, 24 k-points, bands at 5 k-points, spin-polarised): 2.8 min on 16 vCPUs (AMD EPYC)."]}}